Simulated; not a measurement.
{"material": "amorphous Si₀.₆Ga₀.₄O₁.₈ on monolayer MoS₂", "family": "amorphous insulators on monolayer channels", "design": {"channel": "MoS2", "host": "Si", "guest": "Ga", "share": 0.4, "nitrogen": 0}, "what": "one periodic stack of amorphous Si₀.₆Ga₀.₄O₁.₈ and monolayer MoS₂, with two interfaces", "formula": "Ga18Mo12H8O85S24Si27", "method": "A stack is periodic, with one perfect trigonal prismatic sheet of 12 formula units between the two faces of a film of the insulator. The film was melted and quenched alone by the learned potential PET-MAD, with every mass set to 25 u, and four hydrogens on each face, which extra anions balance (two H₂O in an oxide). Restraints kept it within 21 Å, the anions apart, and each hydrogen on an anion near its face. That potential, with D3's dispersion, laid the sheet on the film and set the stack's height. Then r²SCAN+rVV10 relaxed its atoms for up to about eight steps at Γ, and r²SCAN at one other k-point lined up the sheet and the film's middle by the potentials at their atoms. The insulator's edges are medians over 6 cells of the glass alone, which PET-MAD quenched and r²SCAN relaxed. They are from PBE0 with 1/ε∞ of exact exchange, in one snapshot of PET-MAD's zero-point and 300 K vibrations. The sheet is cut from the 2H crystal, as r²SCAN+rVV10 relaxes that. Its edges are the free sheet's in HSE06, each moved as spin–orbit coupling moves r²SCAN's. The code is our DFT code, but for the crystal, the spin–orbit shifts and the glass's ε∞, which are VASP's.", "check_against_measurements": {"summary": "This method failed its check, against 20 barriers for holes by photoemission on MoS₂ and WS₂ of one or more layers. A change of insulator was 1.31 eV off (root mean square), where 0.5 was allowed and predicting no change gives 1.28. The values were 1.0 eV off, and the worst, one each of TiO₂ and ZnO, 2.5 eV. Three changes of channel on silica were 0.95 eV off, against 0.57. Six conduction edges by internal photoemission were from 0.4 eV too low to 1.4 eV too high. These figures are from before hydrogen was tethered to the anions in the melt. The channel's gap, which the barrier for electrons subtracts, is unchecked, as are the density, the permittivity and the bonds.", "properties": {}}, "caveats": ["The barriers rest on the dipoles of the film's faces, which the potential and the assumed amount of hydrogen set, and the standard errors leave that out. The potential feels no long-range field, and nothing keeps a film unpolarised. So a stack's barriers are for the film's middle, between faces whose own can differ by 2 eV. An insulator that is grown on a sheet may meet it quite differently, and its screening of the sheet's gap isn't included.", "A stack has a gap if r²SCAN gives it over 0.3 eV at its one k-point. The others are averaged in, and the mean is unsound if they are the majority.", "By our own rule, a cell is partly crystallised if its cations' strongest Bragg peak is over half a perfect crystal's. Glassy ones have 0.15 to 0.4 of it, and some lie between.", "The hybrid's gaps of these glasses can miss those of real films by about 2 eV either way. Silica's is 9.9 eV against a measured 8.9 (Afanas'ev and Stesmans, 2000).", "The quick quench leaves defects in some films, such as molecules of water, or silicon with under four anions."], "against_photoemission": "This very pair wasn't compared. In the check's SiO₂ on monolayer MoS₂, the insulator's conduction edge over the channel's valence edge is 1.41 eV above one group's measured value. In the check's SiO₂ on multilayer MoS₂, the insulator's conduction edge over the channel's valence edge is 0.97 eV above one group's measured value. This design may miss by another amount.", "this_stack": {"electron_barrier_ev": 0.972, "hole_barrier_ev": 4.253, "r2scan_gap_at_one_k_point_ev": 2.107}, "mean_of_all_stacks": {"electron_barrier_ev": 1.469, "hole_barrier_ev": 3.758, "percent_with_a_gap": 100.0}, "partly_crystallised": false, "strongest_bragg_peak_of_the_cations": 0.185, "closest_pair_across_without_hydrogen": {"atoms": "S–O", "angstrom": 2.99}, "hydrogens_on_no_anion": 0, "oxygens_with_two_or_more_hydrogens": 1, "silicons_with_under_four_anions": 0, "quench_ps": 14.1, "structure_from_learned_potential": {"lattice_angstrom": [[11.0, 0.0, 0.0], [-5.5, 9.526, 0.0], [0.0, 0.0, 26.688]], "sites_fractional": [["Mo", 0.134, 0.66, 0.0607], ["S", 0.7985, 0.3232, 0.0035], ["S", 0.8006, 0.3263, 0.1195], ["Mo", 0.3011, 0.9934, 0.0614], ["S", 0.9674, 0.659, 0.002], ["S", 0.9677, 0.6613, 0.1182], ["Mo", 0.1341, 0.159, 0.061], ["S", 0.7985, 0.8258, 0.0025], ["S", 0.8007, 0.8272, 0.1175], ["Mo", 0.3005, 0.4923, 0.0605], ["S", 0.9672, 0.1592, 0.0026], ["S", 0.9664, 0.1586, 0.119], ["Mo", 0.4667, 0.8264, 0.061], ["S", 0.1331, 0.492, 0.0028], ["S", 0.1342, 0.4929, 0.1188], ["Mo", 0.4677, 0.3253, 0.0608], ["S", 0.1363, 0.9942, 0.0028], ["S", 0.1328, 0.9922, 0.1191], ["Mo", 0.6332, 0.659, 0.0606], ["S", 0.3008, 0.3255, 0.0026], ["S", 0.3009, 0.3263, 0.1189], ["Mo", 0.7991, 0.9927, 0.0605], ["S", 0.4666, 0.6597, 0.0024], ["S", 0.4667, 0.659, 0.1188], ["Mo", 0.6328, 0.1584, 0.0615], ["S", 0.3006, 0.8278, 0.0029], ["S", 0.3, 0.8261, 0.1193], ["Mo", 0.8008, 0.4923, 0.0607], ["S", 0.4675, 0.1588, 0.0029], ["S", 0.4674, 0.1599, 0.1197], ["Mo", 0.9674, 0.8266, 0.06], ["S", 0.6343, 0.4922, 0.0023], ["S", 0.6344, 0.4931, 0.1189], ["Mo", 0.9663, 0.3251, 0.0611], ["S", 0.6324, 0.9929, 0.0025], ["S", 0.6335, 0.9925, 0.1194], ["Si", 0.5852, 0.9619, 0.6426], ["Ga", 0.0489, 0.5928, 0.5277], ["O", 0.4272, 0.0927, 0.6254], ["O", 0.0296, 0.2183, 0.5718], ["O", 0.953, 0.7196, 0.3067], ["O", 0.988, 0.5451, 0.2198], ["Si", 0.6882, 0.5425, 0.7977], ["O", 0.3983, 0.3203, 0.6928], ["Ga", 0.9551, 0.8107, 0.8473], ["Si", 0.9144, 0.3745, 0.3611], ["Si", 0.4233, 0.9695, 0.7403], ["O", 0.743, 0.7638, 0.2984], ["O", 0.3095, 0.4773, 0.4346], ["Si", 0.7973, 0.4646, 0.6965], ["O", 0.5347, 0.9818, 0.6979], ["O", 0.4921, 0.3409, 0.5866], ["O", 0.9613, 0.8653, 0.9103], ["Si", 0.3815, 0.6823, 0.8594], ["O", 0.035, 0.4274, 0.5174], ["O", 0.3184, 0.0971, 0.4123], ["O", 0.8513, 0.3595, 0.717], ["O", 0.3839, 0.9576, 0.4788], ["O", 0.9943, 0.2526, 0.7655], ["O", 0.338, 0.613, 0.7051], ["O", 0.2667, 0.6843, 0.8969], ["O", 0.6666, 0.8725, 0.6463], ["O", 0.2123, 0.6178, 0.6223], ["O", 0.072, 0.2248, 0.4561], ["O", 0.7028, 0.537, 0.3483], ["Si", 0.2822, 0.7716, 0.5992], ["O", 0.8476, 0.8749, 0.7133], ["O", 0.2138, 0.2354, 0.3494], ["O", 0.2548, 0.3062, 0.8266], ["O", 0.9996, 0.2056, 0.8692], ["Si", 0.1265, 0.8141, 0.3224], ["O", 0.3055, 0.3571, 0.5266], ["O", 0.9047, 0.3954, 0.8129], ["Ga", 0.0922, 0.552, 0.2725], ["O", 0.4899, 0.9954, 0.7959], ["Si", 0.2672, 0.0297, 0.6137], ["O", 0.2318, 0.6924, 0.4428], ["Si", 0.406, 0.418, 0.8469], ["O", 0.6475, 0.8177, 0.2157], ["Si", 0.8934, 0.5074, 0.8532], ["O", 0.4064, 0.5293, 0.6228], ["O", 0.2197, 0.4929, 0.241], ["Ga", 0.8535, 0.2589, 0.5513], ["O", 0.9056, 0.4247, 0.9017], ["O", 0.4937, 0.2685, 0.3278], ["O", 0.7103, 0.3039, 0.5482], ["O", 0.9854, 0.5169, 0.3957], ["O", 0.0049, 0.6692, 0.4717], ["O", 0.9057, 0.8529, 0.628], ["Ga", 0.6093, 0.2394, 0.6095], ["Si", 0.6535, 0.3845, 0.3198], ["O", 0.6673, 0.3812, 0.6574], ["O", 0.8237, 0.1598, 0.4937], ["Ga", 0.0859, 0.1793, 0.8018], ["O", 0.1909, 0.0567, 0.6624], ["O", 0.1882, 0.8514, 0.6129], ["O", 0.1507, 0.133, 0.7391], ["Si", 0.7872, 0.8343, 0.4293], ["O", 0.2047, 0.9781, 0.31], ["O", 0.2862, 0.8116, 0.736], ["O", 0.8331, 0.8146, 0.485], ["Ga", 0.8452, 0.5691, 0.2357], ["O", 0.9351, 0.1278, 0.6614], ["Ga", 0.6456, 0.3324, 0.489], ["O", 0.7767, 0.7146, 0.8088], ["Si", 0.3646, 0.2609, 0.5466], ["Ga", 0.8075, 0.8829, 0.7799], ["Si", 0.0084, 0.2685, 0.6281], ["O", 0.9819, 0.975, 0.8113], ["O", 0.5225, 0.4819, 0.8011], ["O", 0.6926, 0.1105, 0.8648], ["O", 0.9172, 0.3413, 0.6136], ["Si", 0.781, 0.812, 0.2398], ["O", 0.5204, 0.836, 0.8652], ["Si", 0.6024, 0.9751, 0.8296], ["Si", 0.2828, 0.5321, 0.6519], ["O", 0.334, 0.6608, 0.8012], ["O", 0.8144, 0.7023, 0.2109], ["O", 0.912, 0.972, 0.2342], ["O", 0.6248, 0.7283, 0.415], ["O", 0.0006, 0.6716, 0.8445], ["O", 0.6968, 0.9515, 0.7891], ["O", 0.2407, 0.1042, 0.5664], ["O", 0.4604, 0.7574, 0.4904], ["Si", 0.8106, 0.7002, 0.3369], ["O", 0.0229, 0.4057, 0.316], ["O", 0.1933, 0.7272, 0.2977], ["O", 0.7606, 0.3361, 0.3431], ["O", 0.7342, 0.4797, 0.8452], ["O", 0.8332, 0.9974, 0.4225], ["O", 0.673, 0.1077, 0.6133], ["Ga", 0.4648, 0.6347, 0.446], ["O", 0.4355, 0.2176, 0.5002], ["Ga", 0.0132, 0.0354, 0.6868], ["O", 0.3701, 0.083, 0.7342], ["Si", 0.3409, 0.7965, 0.4846], ["Ga", 0.1305, 0.3244, 0.518], ["O", 0.9296, 0.6058, 0.6741], ["O", 0.5939, 0.1984, 0.4408], ["O", 0.2415, 0.7416, 0.5381], ["Si", 0.0835, 0.6674, 0.4194], ["O", 0.6908, 0.4236, 0.2611], ["O", 0.6721, 0.6308, 0.6604], ["O", 0.4553, 0.3438, 0.8886], ["Ga", 0.8404, 0.6612, 0.4997], ["Si", 0.969, 0.3815, 0.7578], ["O", 0.9025, 0.2502, 0.3966], ["O", 0.1007, 0.5372, 0.7493], ["O", 0.6854, 0.5076, 0.4809], ["O", 0.15, 0.3758, 0.6584], ["Si", 0.2636, 0.6563, 0.7483], ["Si", 0.7553, 0.7973, 0.6599], ["O", 0.9297, 0.6418, 0.5604], ["Ga", 0.314, 0.1422, 0.3454], ["Ga", 0.8642, 0.2577, 0.8695], ["Ga", 0.2144, 0.3099, 0.4063], ["O", 0.1215, 0.796, 0.3834], ["Si", 0.8978, 0.1547, 0.4431], ["Ga", 0.956, 0.7178, 0.6229], ["O", 0.4073, 0.5534, 0.8732], ["O", 0.8683, 0.7926, 0.3872], ["O", 0.737, 0.5075, 0.7459], ["Ga", 0.5147, 0.4536, 0.6453], ["Si", 0.428, 0.1092, 0.4527], ["O", 0.4443, 0.8596, 0.6087], ["Si", 0.2974, 0.1655, 0.7105], ["H", 0.1992, 0.4066, 0.2581], ["H", 0.5573, 0.7465, 0.2275], ["H", 0.9995, 0.9899, 0.2487], ["H", 0.1935, 0.4704, 0.2059], ["H", 0.5542, 0.3749, 0.8892], ["H", 0.1745, 0.6042, 0.9002], ["H", 0.9597, 0.9522, 0.9101], ["H", 0.0836, 0.2717, 0.887]]}, "structure_after_r2scan": {"lattice_angstrom": [[11.0, 0.0, 0.0], [-5.5, 9.526, 0.0], [0.0, 0.0, 26.688]], "sites_fractional": [["Mo", 0.1248, 0.685, 0.0613], ["S", 0.7887, 0.3494, 0.0039], ["S", 0.7907, 0.3511, 0.1206], ["Mo", 0.2909, 0.0183, 0.0617], ["S", 0.9578, 0.6835, 0.0027], ["S", 0.9589, 0.6856, 0.1193], ["Mo", 0.1241, 0.1847, 0.0613], ["S", 0.7904, 0.8519, 0.0028], ["S", 0.7924, 0.8522, 0.119], ["Mo", 0.2919, 0.5179, 0.061], ["S", 0.9571, 0.185, 0.0027], ["S", 0.9574, 0.1842, 0.12], ["Mo", 0.4576, 0.8514, 0.0614], ["S", 0.1238, 0.517, 0.0032], ["S", 0.1253, 0.5177, 0.1196], ["Mo", 0.4577, 0.3511, 0.0613], ["S", 0.1252, 0.0189, 0.0028], ["S", 0.1234, 0.0177, 0.1199], ["Mo", 0.6246, 0.6849, 0.0613], ["S", 0.2911, 0.3509, 0.0025], ["S", 0.291, 0.3511, 0.1198], ["Mo", 0.7904, 0.0181, 0.0613], ["S", 0.4584, 0.6854, 0.0027], ["S", 0.4579, 0.6844, 0.1198], ["Mo", 0.6233, 0.1839, 0.0622], ["S", 0.2913, 0.8524, 0.003], ["S", 0.291, 0.8514, 0.1201], ["Mo", 0.7911, 0.5178, 0.0616], ["S", 0.4579, 0.1843, 0.0031], ["S", 0.4569, 0.1849, 0.1204], ["Mo", 0.9579, 0.8513, 0.0608], ["S", 0.6249, 0.5179, 0.0027], ["S", 0.6239, 0.5179, 0.1198], ["Mo", 0.9568, 0.3506, 0.0617], ["S", 0.6237, 0.0184, 0.003], ["S", 0.624, 0.0171, 0.1203], ["Si", 0.5838, 0.9599, 0.6391], ["Ga", 0.043, 0.5773, 0.5305], ["O", 0.4339, 0.0942, 0.6242], ["O", 0.0998, 0.237, 0.5781], ["O", 0.9476, 0.7103, 0.3089], ["O", 0.9804, 0.5397, 0.2223], ["Si", 0.6911, 0.5374, 0.7969], ["O", 0.4031, 0.3181, 0.6908], ["Ga", 0.9577, 0.8055, 0.8457], ["Si", 0.9126, 0.3651, 0.3651], ["Si", 0.4248, 0.9658, 0.738], ["O", 0.7411, 0.7603, 0.3029], ["O", 0.3062, 0.4747, 0.4238], ["Si", 0.7949, 0.4538, 0.6965], ["O", 0.5345, 0.9798, 0.6941], ["O", 0.4925, 0.3389, 0.5817], ["O", 0.9476, 0.8475, 0.9089], ["Si", 0.3789, 0.676, 0.8607], ["O", 0.0524, 0.4285, 0.5133], ["O", 0.3443, 0.0575, 0.41], ["O", 0.8471, 0.348, 0.7162], ["O", 0.4074, 0.9472, 0.4869], ["O", 0.9937, 0.2448, 0.7631], ["O", 0.3497, 0.6139, 0.7088], ["O", 0.2681, 0.6762, 0.9002], ["O", 0.6672, 0.8723, 0.6435], ["O", 0.2226, 0.62, 0.6264], ["O", 0.0729, 0.2152, 0.459], ["O", 0.6979, 0.5306, 0.3522], ["Si", 0.2847, 0.7681, 0.599], ["O", 0.8454, 0.8671, 0.7101], ["O", 0.2079, 0.1955, 0.3589], ["O", 0.2605, 0.3026, 0.8203], ["O", 0.0074, 0.2049, 0.8661], ["Si", 0.122, 0.7987, 0.3238], ["O", 0.3183, 0.3493, 0.5125], ["O", 0.913, 0.3934, 0.8113], ["Ga", 0.0794, 0.5313, 0.274], ["O", 0.4941, 0.9937, 0.7929], ["Si", 0.2737, 0.0261, 0.6095], ["O", 0.2424, 0.6958, 0.4418], ["Si", 0.4064, 0.413, 0.8448], ["O", 0.6692, 0.8458, 0.2217], ["Si", 0.9001, 0.5046, 0.8519], ["O", 0.4127, 0.53, 0.6252], ["O", 0.2051, 0.4837, 0.2361], ["Ga", 0.82, 0.2173, 0.5586], ["O", 0.9074, 0.4188, 0.9002], ["O", 0.4938, 0.2608, 0.3305], ["O", 0.7145, 0.3044, 0.5476], ["O", 0.9909, 0.5103, 0.398], ["O", 0.0116, 0.6633, 0.4738], ["O", 0.9146, 0.8585, 0.6252], ["Ga", 0.6022, 0.2424, 0.6053], ["Si", 0.6532, 0.3801, 0.3228], ["O", 0.6664, 0.3792, 0.655], ["O", 0.8329, 0.1385, 0.5021], ["Ga", 0.0882, 0.1744, 0.7992], ["O", 0.1996, 0.0607, 0.657], ["O", 0.2028, 0.8549, 0.6105], ["O", 0.1512, 0.1243, 0.7353], ["Si", 0.7847, 0.8275, 0.4319], ["O", 0.2071, 0.9619, 0.3096], ["O", 0.2878, 0.8077, 0.7348], ["O", 0.8288, 0.8058, 0.4879], ["Ga", 0.8429, 0.5717, 0.2384], ["O", 0.9454, 0.1225, 0.6572], ["Ga", 0.6582, 0.3281, 0.4849], ["O", 0.7832, 0.7096, 0.8053], ["Si", 0.3705, 0.2537, 0.539], ["Ga", 0.81, 0.877, 0.7777], ["Si", 0.0338, 0.2685, 0.6271], ["O", 0.9836, 0.9712, 0.8089], ["O", 0.5271, 0.4823, 0.8007], ["O", 0.7027, 0.1032, 0.8596], ["O", 0.9348, 0.3288, 0.6079], ["Si", 0.7906, 0.8198, 0.2454], ["O", 0.5176, 0.831, 0.863], ["Si", 0.6032, 0.967, 0.8264], ["Si", 0.2899, 0.5334, 0.6558], ["O", 0.3198, 0.6537, 0.8039], ["O", 0.8106, 0.7045, 0.2142], ["O", 0.9334, 0.9725, 0.2449], ["O", 0.6221, 0.7259, 0.417], ["O", 0.006, 0.6686, 0.8419], ["O", 0.6867, 0.9308, 0.7847], ["O", 0.2525, 0.0973, 0.5599], ["O", 0.4514, 0.7248, 0.4955], ["Si", 0.8072, 0.6932, 0.3402], ["O", 0.0144, 0.3869, 0.3185], ["O", 0.183, 0.7044, 0.3013], ["O", 0.7599, 0.3331, 0.348], ["O", 0.7403, 0.4753, 0.843], ["O", 0.8332, 0.991, 0.4248], ["O", 0.6754, 0.1068, 0.6092], ["Ga", 0.4606, 0.6179, 0.4456], ["O", 0.4491, 0.2091, 0.4957], ["Ga", 0.0185, 0.0239, 0.6818], ["O", 0.3713, 0.0785, 0.7312], ["Si", 0.3443, 0.7803, 0.4879], ["Ga", 0.1409, 0.3265, 0.5187], ["O", 0.9248, 0.5928, 0.6723], ["O", 0.6168, 0.1802, 0.4444], ["O", 0.2379, 0.7257, 0.5392], ["Si", 0.0891, 0.6619, 0.4209], ["O", 0.6921, 0.4228, 0.2648], ["O", 0.6942, 0.6362, 0.6444], ["O", 0.4462, 0.3298, 0.8858], ["Ga", 0.8447, 0.6545, 0.4968], ["Si", 0.9709, 0.3753, 0.7559], ["O", 0.8965, 0.2444, 0.4039], ["O", 0.1005, 0.5315, 0.7449], ["O", 0.6921, 0.5001, 0.4756], ["O", 0.1551, 0.38, 0.6647], ["Si", 0.2629, 0.6524, 0.7491], ["Si", 0.7629, 0.8058, 0.6551], ["O", 0.9156, 0.6241, 0.5599], ["Ga", 0.3203, 0.1189, 0.3482], ["Ga", 0.8698, 0.2541, 0.8683], ["Ga", 0.2144, 0.2949, 0.4093], ["O", 0.1148, 0.7868, 0.3849], ["Si", 0.8995, 0.146, 0.4478], ["Ga", 0.8882, 0.6749, 0.6219], ["O", 0.4058, 0.5463, 0.8718], ["O", 0.8664, 0.7832, 0.3912], ["O", 0.7301, 0.4987, 0.7432], ["Ga", 0.5151, 0.446, 0.642], ["Si", 0.4495, 0.0891, 0.4541], ["O", 0.4501, 0.858, 0.6036], ["Si", 0.2996, 0.1614, 0.7071], ["H", 0.1916, 0.3926, 0.2454], ["H", 0.582, 0.8048, 0.2396], ["H", 0.0193, 0.9772, 0.2555], ["H", 0.1841, 0.4807, 0.2003], ["H", 0.5416, 0.3706, 0.8972], ["H", 0.1995, 0.5912, 0.9164], ["H", 0.9379, 0.9298, 0.9113], ["H", 0.086, 0.2583, 0.8882]]}, "definitions": "The barrier for holes is the channel's valence edge less the insulator's, and that for electrons is the insulator's conduction edge less the channel's. By our own rule, the glass's valence edge passes over one filled level for every 20 anions, which in oxides usually puts it 0.2 to 0.7 eV under the highest, and with nitrogen can put it further. Its conduction edge passes over up to as many empty levels that are spread over fewer than ten atoms.", "run_times": ["r²SCAN and HSE06 on the channel in our DFT code, 2 runs (3 to 12 atoms): 8 to 30 s each on 16 vCPUs (AMD EPYC, Intel Xeon).", "melt, quench and vibrations of the glass with PET-MAD, 6 runs (112 atoms): 2,393 to 4,398 s each on 4 vCPUs (AMD EPYC).", "r²SCAN relaxation of the glass in our DFT code, 6 runs (112 atoms): 117 to 2,294 s each on 16 vCPUs (AMD EPYC, Intel Xeon).", "levels of the glass in our DFT code, once with HSE06 and twice with dielectric-dependent PBE0, 6 runs (112 atoms): 257 to 358 s each on 16 vCPUs (AMD EPYC).", "melt and quench of the film with PET-MAD, 16 runs (138 atoms): 972 to 2,376 s each on 4 vCPUs (AMD EPYC, Intel Xeon).", "relaxation of the sheet on the film with PET-MAD and D3, 16 runs (174 atoms): 334 to 1,632 s each on 4 vCPUs (AMD EPYC, Intel Xeon).", "r²SCAN+rVV10 relaxation of the stack in our DFT code, 16 runs (174 atoms): 50 to 188 s each on 16 vCPUs (AMD EPYC, Intel Xeon)."]}